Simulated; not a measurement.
{"formula": "Rb2CuCl3F", "space_group": "Amm2", "property": "electric field gradients and quadrupole couplings", "method": {"name": "r²SCAN+U+rVV10 (U = 3 eV on Cu)", "program": "dft", "known_error": "In our tests on 74 crystals, none a known magnet or with a U, 83 quadrupole couplings lay typically 10% from the measured ones, but small ones can be far off, and in four salts with nearly degenerate d orbitals Fe's Mössbauer splittings were mostly 1.6 to 3 times too large."}, "notes": ["The gradients are for atoms at rest. Vzz is the tensor's principal value of largest size. A coupling is the size of eQVzz/h, for the isotope's tabulated quadrupole moment Q (Stone, IAEA, INDC(NDS)-0833, 2021). A site's number counts its element's sites in the structure's order.", "The gradients are those of the magnetic state, whose order, uneven filling of the orbitals or slight distortion can give a site a gradient or an asymmetry that the structure's symmetry forbids. Where it makes a site's atoms differ, the largest is given. An NQR line leaves out the hyperfine field of that order, which would split it.", "The remaining notes are on the crystal's structure and ground state.", "In our tests on five chlorides and bromides, the gap in r²SCAN with a U was up to 1.5 eV too narrow. We have tested no fluoride, whose gap may be several eV too narrow.", "r²SCAN+U+rVV10 can choose the wrong magnetic order, or give one to a crystal that really has none."], "caution": "The crystal's structure or ground state is in some doubt; see the notes after the results.", "values": {"sites": {"Rb": {"Vzz_1e21_V_per_m2": 2.52, "asymmetry": 0.05, "isotope": "87Rb", "quadrupole_coupling_size_MHz": 8.13, "highest_NQR_line_MHz": 4.07}, "Cu": {"Vzz_1e21_V_per_m2": -7.53, "asymmetry": 0.31, "Vzz_axis": "along a", "isotope": "63Cu", "quadrupole_coupling_size_MHz": 40.1, "highest_NQR_line_MHz": 20.3}, "Cl1": {"Vzz_1e21_V_per_m2": 13.5, "asymmetry": 0.28, "isotope": "35Cl", "quadrupole_coupling_size_MHz": 26.7, "highest_NQR_line_MHz": 13.5}, "Cl2": {"Vzz_1e21_V_per_m2": 12.5, "asymmetry": 0.24, "isotope": "35Cl", "quadrupole_coupling_size_MHz": 24.7, "highest_NQR_line_MHz": 12.5}, "F": {"Vzz_1e21_V_per_m2": 9.5, "asymmetry": 0.43}}}, "structure": {"cell": {"a": 4.001, "b": 9.127, "c": 10.519}, "sites": [["Rb", "4d", 0, 0.2165, 0], ["Cu", "2b", 0.5, 0, 0.2536], ["Cl", "2b", 0.5, 0, 0.4665], ["Cl", "4e", 0.5, 0.2484, 0.248], ["F", "2b", 0.5, 0, 0.0718]], "relaxed_in": "r²SCAN+U+rVV10 (U = 3 eV on Cu)", "starting_structure": "a calculated one, made by putting other elements into a structure from the Materials Project or the Crystallography Open Database and relaxing it with the learned potential PET-OMat"}, "ground_state": {"method": "r²SCAN+U+rVV10", "program": "dft", "energy_above_hull_meV_per_atom": 52, "magnetic_order": "antiferromagnetic"}, "notes_on_the_results": {"notes": ["By Löwdin's projections, Cu's d orbitals hold 9.38 electrons, and dxy + dx²−y² − (dxz + dyz)/2 − dz² is −0.54, with z along the axis of Vzz. These counts move charge from anions to cations, so they compare only between sites with like neighbours, and to about 0.03 electron. A positive imbalance makes Vzz more positive, but uneven p orbitals, which aren't counted, often outweigh it.", "The remaining notes are on the crystal's structure and ground state.", "The electrons with a U may settle in several states, and this is the lowest that a search found in this cell."]}, "run_times": {"this_property": ["r²SCAN+U+rVV10 single point with electric field gradients (14 atoms, 96 k-points, spin-polarised): 20 s on 16 vCPUs (AMD EPYC).", "r²SCAN+U+rVV10 single point (14 atoms, 96 k-points, spin-polarised): 70 s on 16 vCPUs (Intel Xeon).", "Together these used 24 vCPU-minutes."]}}